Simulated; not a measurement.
{"formula": "KTlHfCl6", "space_group": "P-31c", "property": "relaxed structure and formation energy", "method": {"name": "r²SCAN+rVV10", "program": "our DFT code"}, "notes": ["A learned potential took the relaxation's first steps, and DFT finished it. No distortion of lower symmetry was looked for, except any that an order of spins or orbitals brings, so the crystal may be unstable against one.", "The values with spin–orbit coupling rest on a further run, with no atom moved. All the others leave it out. In our tests on six compounds, our DFT code and VASP differed by 0.01 eV per atom on average in the coupling's effect on the formation energy.", "The hull is built from a list of measured and predicted phases of these elements, in the same method. Most of those were relaxed by a learned potential and then loosely by DFT, which in a few left the potential's cell as it was.", "In our tests the cohesive energies of 22 transition metals missed by 0.4 eV per atom on average, and a compound carries its elements' errors in proportion.", "Without spin–orbit coupling, which lowers free atoms of Tl, Pb, Bi and Po, the cohesive energy is too high.", "The formation energy is relative to bcc K, hcp Tl, hcp Hf and Cl₂ molecules.", "Our list of phases has no other structure of this formula, so none was compared.", "The gap of a halide in r²SCAN+rVV10 is typically 25 to 35% too narrow, by our tests.", "With spin–orbit coupling a gap in r²SCAN+rVV10 is usually too narrow, so it needn't be nearer the real one than the gap without."], "values": {"formation_energy_eV_per_atom": -2.018, "energy_above_hull_meV_per_atom": 62, "cohesive_energy_eV_per_atom": 4.0, "band_gap_eV": 3.73, "gap_is_direct": false, "least_direct_gap_eV": 3.87, "density_g_per_cm3": 3.73, "volume_Å3_per_atom": 31.36, "magnetic_order": "none", "formation_energy_with_spin_orbit_eV_per_atom": -1.996, "band_gap_with_spin_orbit_eV": 3.61, "least_direct_gap_with_spin_orbit_eV": 3.78, "dimensions_of_bonding": 3, "is_polar": false, "nearest_neighbours_Å": {"Hf–Cl": 2.46, "K–Cl": 3.1, "Tl–Cl": 3.17}, "neighbours": {"K": "6 Cl at 3.10 Å", "Tl": "6 Cl at 3.17 Å [TlCl₆ octahedron, angles 80 to 100°]", "Hf": "6 Cl at 2.46 Å [HfCl₆ octahedron]", "Cl": "1 Hf at 2.46 Å, 1 K at 3.10 Å and 1 Tl at 3.17 Å"}, "lowest_mixture_of_other_formulas": [{"formula": "K2HfCl6", "space_group": "P2_1/c", "share_of_atoms": 0.5, "formation_energy_eV_per_atom": -2.324, "structure_is_from": "Alexandria"}, {"formula": "Tl2HfCl6", "space_group": "P2_1/c", "share_of_atoms": 0.5, "formation_energy_eV_per_atom": -1.836, "structure_is_from": "Alexandria"}], "energy_above_that_mixture_meV_per_atom": 62}, "structure": {"cell": {"a": 7.504, "c": 11.573}, "sites": [["K", "2c", "1/3", "2/3", 0.25], ["Tl", "2b", 0, 0, 0], ["Hf", "2d", "2/3", "1/3", 0.25], ["Cl", "12i", 0.064, 0.4008, 0.6279]], "relaxed_in": "r²SCAN+rVV10", "before_relaxation": {"source": "a calculated one from the Alexandria database", "space_group": "P-31c", "cell": {"a": 7.567, "c": 12.353}, "sites": [["K", "2c", "1/3", "2/3", 0.25], ["Tl", "2b", 0, 0, 0], ["Hf", "2d", "2/3", "1/3", 0.25], ["Cl", "12i", 0.0666, 0.4008, 0.6346]]}}, "notes_on_the_results": {"notes": ["Through its 6 Cl, Tl shares corners with 6 Hf. Through its 6 Cl, Hf shares corners with 6 Tl. That count leaves out K.", "No moments survive from a start with parallel spins.", "The band gap is indirect, from Γ to M. The least direct gap lies at Γ."], "on_the_method": {"known_error": "On compounds with a large volume per atom in our tests, it missed measured formation enthalpies by 0.06 eV per atom and volumes by 1.7% on average. Its competing phases and elements may have used any of our builds. Put on one zero, their energies agreed within 0.13 meV per atom in nine of ten, but about one magnetic run in fifty ended in another state."}}, "run_times": {"relaxation_and_ground_state": ["The learned potential PET-MAD, first guess at the structure, which DFT may not use (18 atoms): 13 s on 4 vCPUs (AMD EPYC).", "Our DFT code, r²SCAN+rVV10 single point, 2 runs (18 atoms, 18 k-points): 11 s and 24 s (spin-polarised) on 4 vCPUs (Intel Xeon).", "Our DFT code, r²SCAN+rVV10 relaxation, 2 runs (18 atoms): 6 s (18 k-points, 7 steps) and 14 s (81 k-points, 2 steps) on 16 vCPUs.", "Our DFT code, r²SCAN+rVV10 single point with band energies (18 atoms, 18 k-points, bands at 25 k-points): 5 s on 16 vCPUs (AMD EPYC).", "Our DFT code, r²SCAN+rVV10 single point with band energies (18 atoms, 18 k-points, bands at 9 k-points): 17 s on 4 vCPUs (Intel Xeon).", "Our DFT code, r²SCAN+rVV10+SOC single point with band energies, 2 runs (18 atoms, 18 k-points): 23 s (with a search for the band edges over many further k-points) and 24 s (bands at 8 k-points) on 16 vCPUs (Intel Xeon).", "Together these used 24 vCPU-minutes."]}}